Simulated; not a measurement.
{"formula": "Cu2CdO3", "space_group": "Pmmn", "property": "electric field gradients and quadrupole couplings", "method": {"name": "r²SCAN+U (U = 3 eV on Cu)", "program": "dft", "known_error": "In our tests on 74 crystals, none a known magnet or with a U, 83 quadrupole couplings lay typically 10% from the measured ones, but small ones can be far off, and in four salts with nearly degenerate d orbitals Fe's Mössbauer splittings were mostly 1.6 to 3 times too large."}, "notes": ["The gradients are for atoms at rest. Vzz is the tensor's principal value of largest size. A coupling is the size of eQVzz/h, for the isotope's tabulated quadrupole moment Q (Stone, IAEA, INDC(NDS)-0833, 2021). A site's number counts its element's sites in the structure's order.", "The gradients are those of the magnetic state, whose order, uneven filling of the orbitals or slight distortion can give a site a gradient or an asymmetry that the structure's symmetry forbids. Where it makes a site's atoms differ, the largest is given. An NQR line leaves out the hyperfine field of that order, which would split it.", "The remaining notes are on the crystal's structure and ground state.", "In our tests on ten oxides and oxychlorides of divalent Cu, the gap in r²SCAN with a U missed measured ones by 0.4 eV on average, and was from 1.0 too narrow to 0.4 too wide.", "r²SCAN+U can choose the wrong magnetic order, or give one to a crystal that really has none."], "caution": "Some of these results are doubtful; see the notes after them.", "structure": {"origin_choice": 2, "cell": {"a": 3.993, "b": 9.938, "c": 3.541}, "sites": [["Cu", "4e", 0.25, 0.5836, 0.1644], ["Cd", "2a", 0.25, 0.25, 0.3185], ["O", "2b", 0.25, 0.75, 0.4375], ["O", "4e", 0.25, 0.0801, 0.8759]], "relaxed_in": "r²SCAN+U (U = 3 eV on Cu)", "starting_structure": "a calculated one from the Materials Project"}, "values": {"sites": {"Cu": {"Vzz_1e21_V_per_m2": -7.21, "asymmetry": 0.42, "Vzz_axis": "at 90° to its shortest bond (to O)", "isotope": "63Cu", "quadrupole_coupling_size_MHz": 38.4, "highest_NQR_line_MHz": 19.7}, "Cd": {"Vzz_1e21_V_per_m2": -8.99, "asymmetry": 0.47}, "O1": {"Vzz_1e21_V_per_m2": 3.29, "asymmetry": 0.09, "isotope": "17O", "quadrupole_coupling_size_MHz": 2.04, "highest_NQR_line_MHz": 0.61}, "O2": {"Vzz_1e21_V_per_m2": 4.59, "asymmetry": 0.84, "isotope": "17O", "quadrupole_coupling_size_MHz": 2.84, "highest_NQR_line_MHz": 0.772}}}, "ground_state": {"method": "r²SCAN+U", "program": "dft", "energy_above_hull_meV_per_atom": 37, "magnetic_order": "antiferromagnetic"}, "notes_on_the_results": {"notes": ["By Löwdin's projections, Cu's d orbitals hold 9.33 electrons, and dxy + dx²−y² − (dxz + dyz)/2 − dz² is −0.57, with z along the axis of Vzz. These counts move charge from anions to cations, so they compare only between sites with like neighbours, and to about 0.03 electron. A positive imbalance makes Vzz more positive, but uneven p orbitals, which aren't counted, often outweigh it.", "Where the asymmetry is near 1, Vzz's sign and axis say little.", "The remaining notes are on the crystal's structure and ground state.", "The electrons with a U may settle in several states, and this is the lowest that a search found in this cell."]}, "run_times": {"this_property": ["r²SCAN+U single point with electric field gradients (24 atoms, 144 k-points, spin-polarised): 52 s on 16 vCPUs (Intel Xeon).", "r²SCAN+U single point (24 atoms, 144 k-points, spin-polarised): 67 s on 16 vCPUs (Intel Xeon).", "Together these used 32 vCPU-minutes."]}}